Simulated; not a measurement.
{"formula": "TmP5", "space_group": "P2_1/m", "property": "electric field gradients and quadrupole couplings", "method": {"name": "r²SCAN", "program": "our DFT code", "known_error": "In our tests on 74 crystals, 83 quadrupole couplings of various elements lay typically 10% from the measured ones, and within 25% four times in five, though small ones can be far off."}, "notes": ["The gradients are for atoms at rest. Vzz is the tensor's principal value of largest size. A site's number counts its element's sites in the structure's order.", "The remaining notes are on the crystal's structure and ground state.", "Tm is calculated as trivalent, with its 4f electrons held in the core, so their moment and levels are left out. Its PAW file is pslibrary's, regenerated with an added f projector that was set by agreement with VASP.", "Tm's empty 4f level may really lie below the conduction band, and narrow the gap."], "caution": "The crystal's structure or ground state is in some doubt; see the notes after the results.", "structure": {"cell": {"a": 4.926, "b": 9.335, "c": 5.314, "beta": 102.45}, "sites": [["Tm", "2e", 0.0014, 0.25, 0.3474], ["P", "2e", 0.275, 0.25, 0.8916], ["P", "4f", 0.285, 0.5286, 0.4041], ["P", "4f", 0.3841, 0.5929, 0.0437]], "relaxed_in": "r²SCAN", "starting_structure": "a calculated one from the Materials Project"}, "values": {"sites": {"Tm": {"Vzz_1e21_V_per_m2": null}, "P1": {"Vzz_1e21_V_per_m2": -10.7, "asymmetry": 0.45, "Vzz_axis": "along c"}, "P2": {"Vzz_1e21_V_per_m2": -10.2, "asymmetry": 0.73, "Vzz_axis": "at 89° to its shortest bond (to P)"}, "P3": {"Vzz_1e21_V_per_m2": -7.76, "asymmetry": 0.12, "Vzz_axis": "at 59° to its shortest bond (to P)"}}}, "ground_state": {"method": "r²SCAN", "program": "our DFT code", "energy_above_hull_meV_per_atom": 0, "magnetic_order_without_4f_moments": "none"}, "notes_on_the_results": {"notes": ["In 10²¹ V/m², Vzz comes out as +11.8 (asymmetry 0.25) at Tm. That isn't given as a value, since the 4f electrons are frozen as a round shell, which leaves out their own gradient.", "By Löwdin's projections, P1's p orbital along the axis of Vzz holds 1.54 electrons, and the two across it 1.04 each on average; P2's p orbital along the axis of Vzz holds 1.53 electrons, and the two across it 1.04 each on average; P3's p orbital along the axis of Vzz holds 1.35 electrons, and the two across it 1.00 each on average. These counts move charge from anions to cations, so they compare only between sites with like neighbours, and to about 0.03 electron. In our tests such counts followed large changes of a gradient, but not always those of about 10%.", "The remaining notes are on the crystal's structure and ground state.", "In r²SCAN, a gap as narrow as this crystal's is often half the real one, or less."]}, "run_times": {"this_property": ["Our DFT code, r²SCAN single point with electric field gradients (12 atoms, 168 k-points): 14 s on 4 vCPUs (AMD EPYC).", "Our DFT code, r²SCAN single point (12 atoms, 168 k-points): 17 s on 4 vCPUs (AMD EPYC).", "Together these used 2.1 vCPU-minutes."]}}